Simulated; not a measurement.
{"formula": "CsNbO(P2O7)", "space_group": "P2_1/c", "property": "effective masses", "method": {"name": "r²SCAN without spin–orbit coupling or phonons, as the bare bands' conductivity masses, averaged over each edge's carriers at 300 K", "program": "The DFT code and BoltzTraP2 26.3.1"}, "notes": ["A carrier's mass is the harmonic mean over directions.", "The distance to the next band is the least at one k-point, among the states within 0.1 eV of the edge.", "Values are capped at 50 mₑ. A heavier mass is only rough, and the interpolation's noise can make it far too light.", "Coordinates of k are in the reciprocal axes of the conventional cell.", "The remaining notes are on the crystal's structure and ground state.", "A real form can lie above another if it is made at high pressure or temperature. DFT can also misrank two forms, as r²SCAN puts rutile above anatase, and hcp Co above bcc.", "In a wide-gap oxide of Ti, V, Nb, Ta, Mo or W, the gap in r²SCAN is typically 0 to 15% below the measured edge of absorption, by our tests."], "caution": "Some of these results are doubtful; see the notes after them.", "structure": {"cell": {"a": 4.932, "b": 8.885, "c": 18.805, "beta": 99.81}, "sites": [["Cs", "4e", 0.1589, 0.2123, 0.4405], ["Nb", "4e", 0.3369, 0.0552, 0.1672], ["P", "4e", 0.1271, 0.1214, 0.7428], ["P", "4e", 0.1947, 0.7152, 0.8926], ["O", "4e", 0.0122, 0.1562, 0.1039], ["O", "4e", 0.0337, 0.5915, 0.8373], ["O", "4e", 0.0705, 0.5855, 0.7052], ["O", "4e", 0.2181, 0.2174, 0.2492], ["O", "4e", 0.2825, 0.6369, 0.962], ["O", "4e", 0.3621, 0.0069, 0.7514], ["O", "4e", 0.409, 0.5673, 0.602], ["O", "4e", 0.4278, 0.7279, 0.3549]], "relaxed_in": "r²SCAN", "starting_structure": "a calculated one from the Materials Project"}, "values": {"electron_mass_mₑ": 7.1, "electron_masses_by_direction_mₑ": {"along a": 2.4, "along b": "over 50", "normal to the ab plane": "over 50"}, "electron_density_of_states_mass_mₑ": 12, "effective_density_of_conduction_states_at_300_K_per_cm3": 1e+21, "conduction_bottom_at": "Γ", "distance_to_the_next_conduction_band_eV": 0.0, "hole_mass_mₑ": 14, "hole_masses_by_direction_mₑ": {"along a": 5.1, "along b": "over 50", "normal to the ab plane": "over 50"}, "hole_density_of_states_mass_mₑ": 13, "effective_density_of_valence_states_at_300_K_per_cm3": 1.1e+21, "valence_top_at": "near k = (0, 0.28, 0)", "distance_to_the_next_valence_band_eV": 0.0}, "ground_state": {"method": "r²SCAN", "program": "dft", "energy_above_hull_meV_per_atom": 15, "magnetic_order": "none"}, "notes_on_the_results": {"notes": ["Electrons, whose edge lies at Γ: 2.40 mₑ along a, 130 along b and 2100 normal to the ab plane, with a harmonic mean of 7.07. Their density-of-states mass, with all bands and valleys, is 11.8 mₑ. Two bands meet at the edge, to within 5 meV.", "The valence band comes within 0.02 eV of its top at Γ too.", "Holes, whose edge lies at a point near k = (0, 0.28, 0): 5.07 mₑ along a, 98 along b and 120 normal to the ab plane, with a harmonic mean of 13.9. Their band comes within 0.02 eV of that edge at Γ, where the gap counts as direct. Their density-of-states mass, with all bands and valleys, is 12.5 mₑ. At the edge's own wavevector, the next band lies 0.01 eV lower. Among the states within 0.1 eV of the edge, that vertical distance falls to zero.", "The remaining notes are on the crystal's structure and ground state.", "The crystal lies 15 meV per atom above another structure of this formula, a measured one (COD 1521644) in space group C2/m."], "on_the_method": {"known_error": "We have no test on bands as narrow as its electrons' and holes', whose masses depend strongly on the functional, and whose real carriers often hop as small polarons."}}, "run_times": {"this_property": ["r²SCAN single point with band energies, 5 runs (48 atoms, 12 k-points): from 29 s (bands at 2 k-points) to 4.1 min (bands at 320 k-points) on 16 vCPUs (Intel Xeon), summing to 9.6 min.", "BoltzTraP2, band interpolation and Boltzmann transport (48 atoms, 14 bands, 85 irreducible k-points): 4 s on 4 vCPUs (AMD EPYC).", "Together these used 2.6 vCPU-hours."]}}